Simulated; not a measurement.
{"formula": "TiV2Al", "space_group": "P4/mmm", "property": "altermagnetism and spin splitting", "method": {"name": "r²SCAN", "program": "The DFT code and BoltzTraP2 26.3.1", "known_error": "Its classing of a given order agreed with a second analysis for all 137 antiferromagnets in our tests, and r²SCAN overstated the largest splitting by 40% in the one metal that we set against photoemission (Yang et al., arXiv:2405.12575)."}, "notes": ["In the calculated order, spins are opposed in all of the V–V pairs at 2.66 Å and in none at 3.76 Å. The real crystal's pattern can be another.", "The remaining notes are on the crystal's structure and ground state.", "r²SCAN can give a metal moments that are too large, or that the real one lacks, and can choose the wrong order."], "values": {"is_altermagnet": true, "largest_spin_moment_within_a_sphere_μB": 1.44, "wave_type": "d", "mean_splitting_in_the_top_1_eV_of_filled_states_eV": 0.253, "mean_splitting_in_the_bottom_1_eV_of_empty_states_eV": 0.26, "largest_splitting_in_those_filled_states_eV": 1.154, "largest_spin_polarisation_of_a_current_percent": 10, "is_clearly_below_other_sorts_of_order": null, "best_other_order_less_best_altermagnet_meV_per_magnetic_atom": 40}, "structure": {"cell": {"a": 3.764, "c": 4.272}, "sites": [["Ti", "1a", 0, 0, 0], ["V", "2e", 0, 0.5, 0.5], ["Al", "1c", 0.5, 0.5, 0]], "relaxed_in": "r²SCAN", "starting_structure": "a calculated one from the Alexandria database"}, "ground_state": {"method": "r²SCAN", "program": "dft", "energy_above_hull_meV_per_atom": 90, "magnetic_order": "antiferromagnetic"}, "notes_on_the_results": {"notes": ["It is an altermagnet, of d-wave type. No translation or inversion takes one spin's atoms to the other's, but a fourfold rotation does. So the two spins' bands are split, with a sign that changes across two surfaces through Γ. Of the orders that were searched, the best that isn't an altermagnet lies 40 meV per V higher. That compares the best order of each sort on the structure and k-points of the search's rougher runs, and so leaves out what each gains by relaxing. An order that alternates from cell to cell is no altermagnet. For each of the 5 distinct ways to double the cell, the one that is most like this order was also run, with no atom moved from this order's own relaxed structure. The lowest of those, which alternates across the (110) planes, lies 42 meV per V higher. Of the others, 2 couldn't be compared, since they turned into an altermagnet as the electrons converged. The energy that is given for the best other order counts the lowest of the doubled cells too.", "The splittings leave out spin–orbit coupling, and are between each band and the same band of the other spin at its k-point. A mean splitting is over a mesh of 1,009 k-points that is skewed to keep off the planes where symmetry allows no splitting. The largest splitting found in the top 1 eV of the filled states is 1.15 eV, between −1.17 and −0.02 eV from the Fermi level, at a point near k = (0.5, 0.04, 0.18). Bands are paired in order of energy, which understates a splitting where they cross. By BoltzTraP2, at 300 K and with one relaxation time for both spins, a current is polarised by up to 10%, one way along [0 1 0] and the other way along [1 0 0]. Here k is in the reciprocal axes of the conventional cell.", "The remaining notes are on the crystal's structure and ground state.", "Another structure of this formula, one built by analogy with a form of Mn₂TiAl, in space group Fm-3m, lies 52 meV per atom below the crystal."]}, "run_times": {"this_property": ["r²SCAN single point with band energies (4 atoms, 3,380 k-points, bands at 504 k-points, spin-polarised): 21 s on 16 vCPUs (Intel Xeon).", "BoltzTraP2, band interpolation and Boltzmann transport for one spin (4 atoms, 5 bands, 550 irreducible k-points): 5 s on 16 vCPUs (AMD EPYC).", "r²SCAN single point, 9 runs (spin-polarised): from 20 s (4 atoms, 864 k-points) to 86 s (8 atoms, 432 k-points) on 4 vCPUs (Intel Xeon), summing to 7.4 min.", "Together these used 36 vCPU-minutes."]}}